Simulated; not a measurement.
{"formula": "In2PaCl6", "space_group": "P2_1/c", "property": "relaxed structure and formation energy", "method": {"name": "r²SCAN+rVV10", "program": "dft", "known_error": "On compounds of Pa to Cm in our tests, with or without rVV10, it missed over 50 measured formation enthalpies by 0.07 to 0.08 eV per atom and 147 volumes by 2.2% on average. Its competing phases and elements may have used any of our builds. Put on one zero, their energies agreed within 0.13 meV per atom in nine of ten, but about one magnetic run in fifty ended in another state."}, "notes": ["The values with spin–orbit coupling rest on a further run, with no atom moved and the spins started along c. All the others leave it out. With Pa to Cm we haven't tested the coupling's effect on the formation energy against measurement, and it can differ much between functionals and between programs.", "The hull is built from a list of measured and predicted phases of these elements, in the same method. Most of those were relaxed by a learned potential and then loosely by DFT, which in a few left the potential's cell as it was.", "In our tests the cohesive energies of Th to Cm missed by up to 1 eV per atom.", "A label such as Cl1 counts that element's sites, in the structure's order.", "The formation energy is relative to fcc In, tetragonal Pa and Cl₂ molecules.", "Few compounds of Pa have been made, so a missing competing phase is likelier than usual.", "A partly filled 5f shell has several states in r²SCAN, and a calculation can end in one that is up to 0.1 eV per atom above the lowest, with another gap and another ranking of the magnetic orders.", "The moments on protactinium are the spins alone, without the orbital moment, which opposes the spin and is usually as large or larger. The real moments on protactinium, and their order, may be quite different, or they may vanish.", "Protactinium has no stable isotope, so this crystal is radioactive.", "With spin–orbit coupling a gap in r²SCAN+rVV10 is usually too narrow, so it needn't be nearer the real one than the gap without.", "r²SCAN+rVV10 can choose the wrong magnetic order, or give one to a crystal that really has none."], "caution": "Some of these results are doubtful; see the notes after them.", "values": {"formation_energy_eV_per_atom": -1.72, "energy_above_hull_meV_per_atom": 4, "cohesive_energy_eV_per_atom": 3.94, "band_gap_eV": 1.32, "gap_is_direct": false, "least_direct_gap_eV": 1.35, "density_g_per_cm3": 4.1, "volume_Å3_per_atom": 30.28, "magnetic_order": "antiferromagnetic", "kind_of_order_is_decided_in_this_method": false, "net_moment_μB_per_formula_unit": 0.0, "formation_energy_with_spin_orbit_eV_per_atom": -1.714, "band_gap_with_spin_orbit_eV": 1.08, "dimensions_of_bonding": 3, "is_polar": false, "nearest_neighbours_Å": {"Pa–Cl": 2.64, "In–Cl": 3.17}, "neighbours": {"In": "8 Cl at 3.17 to 3.57 Å [1 more Cl at 4.14 Å]", "Pa": "6 Cl (4 at 2.64 and 2 at 2.65 Å) [PaCl₆ octahedron]", "Cl1": "1 Pa at 2.64 Å and 2 In at 3.17 and 3.20 Å", "Cl2": "1 Pa at 2.64 Å and 3 In (1 at 3.30, 1 at 3.40 and 1 at 3.57 Å)", "Cl3": "1 Pa at 2.65 Å and 3 In (1 at 3.18, 1 at 3.32 and 1 at 3.52 Å)"}, "lowest_mixture_of_other_formulas": [{"formula": "PaCl4", "space_group": "I4_1/amd", "share_of_atoms": 0.556, "formation_energy_eV_per_atom": -2.295, "structure_is_from": "the Materials Project"}, {"formula": "In7Cl9", "space_group": "Pa-3", "share_of_atoms": 0.395, "formation_energy_eV_per_atom": -1.137, "structure_is_from": "the Materials Project"}, {"formula": "In", "share_of_atoms": 0.049}], "energy_above_that_mixture_meV_per_atom": 4}, "structure": {"cell": {"a": 7.211, "b": 7.42, "c": 12.387, "beta": 124.68}, "sites": [["In", "4e", 0.2716, 0.0683, 0.7593], ["Pa", "2a", 0, 0, 0], ["Cl", "4e", 0.1734, 0.0103, 0.254], ["Cl", "4e", 0.2367, 0.7062, 0.039], ["Cl", "4e", 0.3375, 0.1972, 0.0359]], "relaxed_in": "r²SCAN+rVV10", "before_relaxation": {"source": "a calculated one from the Alexandria database", "space_group": "P2_1/c", "cell": {"a": 7.564, "b": 8.081, "c": 12.582, "beta": 119.73}, "sites": [["In", "4e", 0.317, 0.0832, 0.7788], ["Pa", "2a", 0, 0, 0], ["Cl", "4e", 0.0705, 0.0743, 0.2234], ["Cl", "4e", 0.2403, 0.7377, 0.0879], ["Cl", "4e", 0.327, 0.1733, 0.0385]]}}, "notes_on_the_results": {"notes": ["DFT reaches this structure both by itself and after a learned potential has taken the relaxation's first steps. No distortion of lower symmetry was looked for, except any that an order of spins or orbitals brings, so the crystal may be unstable against one.", "The crystal's relaxation moved far from the starting structure.", "Through its 8 Cl, In shares a face with 1 Pa, edges with 4 In and 2 Pa, and corners with 6 In and 1 Pa. Through its 6 Cl, Pa shares faces with 2 In, edges with 4 In, and corners with 2 In.", "Another structure of this formula, one from Alexandria in space group P2_1/c too, lies 2 meV per atom above the crystal, which counts as a tie, and its volume is about 3% larger.", "The magnetic order is undecided, since the lowest states are too close to rank with confidence. The spins lie 7.2 Å or more apart and hardly couple, so they would be paramagnetic at all but the lowest temperatures.", "The gap depends on the order: in r²SCAN+rVV10 and on the same k-points, another state, with a net moment of 1.0 μB per formula unit, has a gap that is 0.07 eV narrower.", "The band gap is indirect, from the zone-boundary point k = (0, 0, 0.5) to the zone-boundary point k = (0.5, 0, 0). The least direct gap lies at the zone-boundary point k = (0.5, 0, 0). r²SCAN puts the filled 5f levels of protactinium too high and the empty ones too low, so the real gap may be much wider than r²SCAN's, as it was by 1.5 to 2 eV in our tests of three dioxides. Here k is in the reciprocal axes of the conventional cell."]}, "run_times": {"relaxation_and_ground_state": ["The learned potential PET-MAD, first guess at the structure, which DFT may not use (18 atoms): 14 s on 4 vCPUs (Intel Xeon).", "r²SCAN+rVV10 single point, 16 runs: from 6 s (18 atoms, 12 k-points, light settings) to 57 s (18 atoms, 24 k-points, spin-polarised) on 4 vCPUs, summing to 6.9 min.", "r²SCAN+rVV10 single point (36 atoms, 8 k-points, spin-polarised, light settings): 10 s on 16 vCPUs (Intel Xeon).", "r²SCAN+rVV10 single point, 4 runs (spin-polarised, light settings): from 3 s (18 atoms, 30 k-points) to 5 s (36 atoms, 20 k-points) on one H100 GPU, summing to 15 s.", "r²SCAN+rVV10 relaxation, 2 runs (18 atoms, spin-polarised): 4 s (72 k-points, 2 steps) and 6 s (24 k-points, 9 steps) on one H100 GPU.", "r²SCAN+rVV10 relaxation, 2 runs (18 atoms, spin-polarised): 61 s (24 k-points, 2 steps) and 88 s (12 k-points, 10 steps) on 4 vCPUs (Intel Xeon).", "r²SCAN+rVV10 relaxation, 2 runs (18 atoms, spin-polarised, 2 steps): 6 s (12 k-points) and 30 s (72 k-points) on 16 vCPUs (AMD EPYC).", "r²SCAN+rVV10 single point with band energies, 2 runs (18 atoms, 72 k-points, spin-polarised): 30 s (bands at 45 k-points) and 58 s (bands at 80 k-points) on 16 vCPUs.", "r²SCAN+rVV10 single point with band energies (18 atoms, 12 k-points, bands at 13 k-points, spin-polarised): 33 s on 4 vCPUs (AMD EPYC).", "r²SCAN+rVV10+SOC single point with band energies, 2 runs (18 atoms, 12 k-points): 30 s (bands at 13 k-points) and 35 s (with a search for the band edges over many further k-points) on 16 vCPUs (AMD EPYC).", "Together these used 94 vCPU-minutes and 25 s of an H100."]}}